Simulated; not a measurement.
{"formula": "RbSn2Br5", "space_group": "I4/mcm", "property": "an insulator's quasiparticle gap, as photoemission measures it", "method": {"name": "G₀W₀, starting from the crystal as relaxed in r²SCAN+rVV10", "program": "dft", "settings": {"start": "HSE06"}, "as_run": ["G₀W₀ from HSE06, by the DFT code, on the structure that r²SCAN+rVV10 relaxed in the DFT code, with the screening's full dependence on frequency and without spin–orbit coupling or phonons."], "by_quantity": ["band gap, least direct gap: G₀W₀ from HSE06"], "in_general": "One step of many-body perturbation theory corrects a starting functional's band edges for screened exchange and correlation. Excitons, phonons and spin–orbit coupling, which usually lower absorption edges, are left out. Started from r²SCAN it averaged 0.1 eV above 24 simple solids' measured gaps, and started from HSE06 0.3, scattering by 0.2. From r²SCAN, shallow filled d levels left gaps too narrow, by 1.4 eV in CuCl and 0.5 in ZnO, probably partly because our basis is incomplete. The DFT code calculates the quasiparticle levels. Our own scripts extrapolate them in plane waves and k-points, interpolate the corrections onto the crystal's denser bands, and for heavy atoms may estimate spin–orbit coupling from its effect in r²SCAN."}, "notes": ["G₀W₀ from HSE06, by the DFT code, on the structure that r²SCAN+rVV10 relaxed in the DFT code, with the screening's full dependence on frequency and without spin–orbit coupling or phonons."], "caution": "Some of these results are doubtful; see the notes after them.", "values": {"band_gap_by_G₀W₀_from_HSE06_in_eV": 4.09, "least_direct_gap_by_G₀W₀_from_HSE06_in_eV": 4.34, "excess_of_the_least_direct_gap_over_the_band_gap_by_G₀W₀_from_HSE06_in_eV": 0.24}, "structure": {"cell": {"a": 8.355, "c": 14.604}, "sites": [["Rb", "4a", 0, 0, 0.25], ["Sn", "8h", 0.1777, 0.6777, 0], ["Br", "4c", 0, 0, 0], ["Br", "16l", 0.1605, 0.6605, 0.364]], "relaxed_in": "r²SCAN+rVV10", "starting_structure": "a calculated one from the Materials Project"}, "notes_on_the_results": {"notes": ["Band gap by G₀W₀: 4.09 eV, indirect, from a point near k = (0.3, 0.3, 1) to a point near k = (0, 0, 0.6). The least direct gap is 4.34 eV, at a point near k = (0.06, 0.05, 0.98). Here k is in the reciprocal axes of the conventional cell.", "In HSE06, G₀W₀'s two edge states lie 3.03 eV apart. With bare exact exchange in place of HSE06's exchange and correlation they would lie 8.5 eV apart, so screening takes back 4.4 eV. The quasiparticles' weights Z are 0.80 at the top and 0.82 at the bottom.", "Convergence: 16 k-points, with the screening and the empty bands cut off at 100 eV, give an unconverged 3.81 eV. Extrapolating the mesh, from 8 and 16 points, changes that by −0.03 eV. Extrapolating the basis, by runs with harder PAW files and cutoffs of up to 260 eV on a coarser mesh, from r²SCAN, and by a remainder that is fitted to higher cutoffs in small cells, changes it by +0.32 eV. An edge lies between the mesh's points, where the correction is interpolated. The numerical error is about ±0.08 eV, mostly from the basis.", "Spin–orbit coupling narrows r²SCAN's gap by 0.07 eV."], "on_the_method": {"caveats": ["An edge lies between the mesh's points, where the correction is interpolated. The numerical error is about ±0.08 eV, mostly from the basis."], "uncertainty_of_the_calculation": {"band gap": "0.08 eV"}}}, "run_times": {"this_calculation": ["G₀W₀@HSE06 quasiparticle energies with their ground state, 2 runs (16 atoms, 1,229 bands, 100 eV screening cutoff): 41 s (2×2×2 k-mesh) and 78 s (16 k-points) on 16 vCPUs.", "G₀W₀@r²SCAN quasiparticle energies with their ground state, 2 runs (16 atoms, 1 k-point): 15 s (1,229 bands, 100 eV screening cutoff) and 37 s (1,383 bands, 105 eV screening cutoff) on 4 vCPUs (AMD EPYC).", "G₀W₀@r²SCAN quasiparticle energies with their ground state (16 atoms, 1 k-point, 2,591 bands, 165 eV screening cutoff): 32 s on 16 vCPUs (Intel Xeon).", "G₀W₀@r²SCAN quasiparticle energies with their ground state (16 atoms, 1 k-point, 4,990 bands, 260 eV screening cutoff): 2.4 min on 60 vCPUs (Intel Xeon).", "r²SCAN+rVV10 single point with band energies (16 atoms, 16 k-points, bands at 2 k-points): 11 s on 4 vCPUs (AMD EPYC).", "r²SCAN single point, 2 runs (16 atoms): 10 s (16 k-points) and 15 s (75 k-points) on 4 vCPUs (AMD EPYC).", "r²SCAN single point with band energies (16 atoms, 16 k-points, bands at 38 k-points): 8 s on 16 vCPUs (AMD EPYC).", "r²SCAN single point with band energies, 5 runs (16 atoms, 16 k-points): from 11 s (bands at 3 k-points) to 17 s (bands at 15 k-points) on 4 vCPUs (AMD EPYC), summing to 69 s.", "r²SCAN+SOC single point with band energies (16 atoms, 16 k-points, with a search for the band edges over many further k-points): 45 s on 16 vCPUs (AMD EPYC).", "Together these used 3.5 vCPU-hours."]}}